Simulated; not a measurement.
{"formula": "Cd2OSe", "space_group": "I-42d", "property": "point defect", "of": {"defect": "interstitial Se"}, "method": {"name": "r²SCAN supercell at one k-point, searched from several starting structures in PBEsol, relaxed in VASP, given its energies by single points in our DFT code, corrected for its size, and set against HSE06's band edges", "program": "VASP 6.6.1 for the supercells' structures, with our DFT code for their energies, our DFT code for the band edges and the permittivity, and pydefect 0.10.1 for the correction", "known_error": "This sort of defect wasn't checked systematically, but donors' levels deeper than 0.1 eV were 0.4 eV from measured ones on average, and anion vacancies' 0.6 eV; formation energies were 0.5 eV off for Schottky and Frenkel pairs, nearly all in halides, and a like calculation of neutral oxygen vacancies was 0.8 eV off. All those tests but the oxygen vacancies' had VASP's energies for the supercells, and not our DFT code's. The cells weren't relaxed again in our DFT code, which would usually change the energies only slightly. A capture's relaxation and emission peak are more sensitive to that."}, "notes": ["Charges from +4 to −2 were calculated, in a supercell of 48 atoms whose images lie 10.4 Å apart. There, at one mean-value k-point, away from Γ, VASP relaxed 33 defect structures with PBEsol, and then, with r²SCAN, the best at each charge that the defect held. A relaxation stops, often at its first step in the second functional, once it is predicted to gain under 4 meV more in the first or 8 meV in the second, and that gain is counted. One that runs out of steps may have up to 50 meV left. The size correction (after Kumagai and Oba) uses a static permittivity of 12.2 to 12.7 by axis, from our DFT code's perturbation theory with r²SCAN. That functional gives this crystal a direct gap of only 0.29 eV, so the permittivity is a rough one, from a coarse k-mesh that avoids the points of high symmetry.", "The remaining notes are on the crystal's structure and ground state.", "The gap of an oxide of Zn, Cd, In or tetravalent Sn in r²SCAN is often half the real one."], "caution": "Some of these results are doubtful; see the notes after them.", "values": {"host_band_gap_eV": 0.84, "stable_charges": null, "transition_levels": [{"charges": "+4/+2", "above_valence_band_eV": null, "below_conduction_band_eV": null}, {"charges": "+2/0", "above_valence_band_eV": 0.67, "below_conduction_band_eV": 0.16}], "formation_energy_with_fermi_level_at_valence_band_top_eV": {"+4": 0.41, "+2": 0.51, "+1": 1.2, "0": 1.85}, "formation_energy_with_fermi_level_in_mid_gap_eV": 1.34, "growth_for_these_energies": {"favours_the_defect": "most", "chemical_potentials_from_elements_at_0_K_eV": {"Se": -0.37}, "in_equilibrium_with": ["the phases into which the crystal would decompose, in its place", "solid CdO from the Materials Project", "solid CdSe from the Materials Project", "solid CdSeO₃ from the Materials Project"]}, "opposite_growth": {"chemical_potentials_from_elements_at_0_K_eV": {"Se": -1.53}, "in_equilibrium_with": ["the phases into which the crystal would decompose, in its place", "elemental Cd", "solid CdSe from the Materials Project"], "adds_to_formation_energy_eV": 1.16}, "capture_of_a_carrier": {"charge_before": 0, "captures": "hole", "zero_phonon_line_eV": 0.66, "relaxation_energy_eV": null, "mean_phonon_energy_meV": null, "huang_rhys_factor": null, "classical_barrier_to_nonradiative_capture_eV": null, "emission_peak_if_radiative_eV": null, "emission_width_at_300_K_eV": null}}, "structure": {"cell": {"a": 5.609, "c": 10.962}, "sites": [["Cd", "8d", 0.1815, 0.25, 0.125], ["O", "4a", 0, 0, 0], ["Se", "4b", 0, 0, 0.5]], "relaxed_in": "r²SCAN", "starting_structure": "a calculated one from the Alexandria database"}, "ground_state": {"method": "r²SCAN", "program": "our DFT code", "energy_above_hull_meV_per_atom": 84, "magnetic_order": "none"}, "notes_on_the_results": {"notes": ["Aligned by the mean electrostatic potential, HSE06's valence-band top lies 0.36 eV below r²SCAN's, and its conduction-band bottom 0.19 eV above r²SCAN's, whose gap is 0.28 eV with the supercell's settings. Unless it is said below, a deep level stays put while those edges move, so its depth changes by that edge's shift.", "The formation energies and levels are from single points in our DFT code with r²SCAN, at the same k-point, on the structures that VASP relaxed: the perfect cell's and the defect's at charges of +4, +3, +2, +1 and 0, and also as the trapped electron distorts it. The elements' energies are our DFT code's too, as the chemical potentials are. The structures, the spins, the orbitals that decide which states count and the relaxation that follows a capture are VASP's. So are r²SCAN's own gap and band edges above.", "A charge between +4 and +2 may be stable too. The level (+2/0) takes more than one electron at once, but there the charge +1 lies 0.02 eV higher, so near that a negative U isn't shown.", "At a charge of 0, it has 1 O at 1.84 Å, and one O atom has moved 1.2 Å away from it. At a charge of +2, it has 2 Se at 2.36 Å, 1 Cd at 2.77 Å and 1 O at 2.84 Å, and one Cd atom has moved 1.7 Å away from it. At a charge of +4, it has 2 Se at 2.34 to 2.38 Å and 1 Cd at 2.81 Å, and one Se atom has moved 1.3 Å away from it.", "These energies put the crystal 84 meV per atom above its competing phases of other formulas, so it is taken as level with them, which narrows the chemical potentials' range or fixes them. From its element at 0 K, whatever else that would form, it costs 0.37 eV less.", "At a charge of 0 the defect can capture a hole from the valence-band top, which frees 0.66 eV. The energy that the atoms then give to phonons is uncertain, since before they move the captured carrier may lie partly in a band, so it isn't given, and nor is what follows from it. Any error in HSE06's gap passes into these energies. This capture is at the level (+1/0), 0.66 eV above the valence-band top and 0.18 eV below the conduction-band bottom. That isn't among the levels above, since the state at a charge of +1 misses being stable by 0.02 eV where it comes nearest. In that state, with one unpaired electron and 53% of the atoms' spin on one Se and one O, it has 1 O at 1.80 Å, and one O atom has moved 1.2 Å away from it.", "At a charge of +4 at least one starting structure didn't settle, or rearranged the whole cell, and is left out. The search stops at a charge of +4, though the defect has more electrons to lose. So a level may be missing, and the formation energy too high where the Fermi level is low.", "O₂ is taken as no richer than at 1000 K and 1 bar, and all else is at 0 K. No growth is in equilibrium with so unstable a crystal. Its own atoms' chemical potentials are on average 0.08 eV higher than those that are used, and one element's may be many times that, which would shift the formation energies, but not the levels.", "The size correction reaches 2.6 eV, so the energy at a charge of +4 is less sure. Each charge's spin was chosen at a k-point that splits degenerate levels, and in PBEsol unless another came close there, so a higher one may be the true one. Only its likeliest places were calculated, so a lower one may have been missed. Only the nearest neighbours are listed, so longer bonds may be left out.", "At some charges this defect may be lower with a carrier that traps itself beside it, since such a trap wasn't sought at every charge. So the values that this is likeliest to change aren't given, and the others are for the structures that were found."]}, "run_times": {"this_property": ["Our DFT code, r²SCAN single point, 8 runs: from 8 s (8 atoms, 75 k-points) to 76 s (49 atoms, 1 k-point, spin-polarised, charged cell) on 4 vCPUs (Intel Xeon), summing to 5.1 min.", "Our DFT code, HSE06 single point (8 atoms, 5×5×5 k-mesh): 34 s on 16 vCPUs (AMD EPYC).", "Our DFT code, HSE06 single point with band energies (8 atoms, 5×5×5 k-mesh, bands at 3 k-points): 47 s on 16 vCPUs (AMD EPYC).", "Our DFT code, r²SCAN single point with band energies, 2 runs (8 atoms, 5×5×5 k-mesh): 7 s (bands at 4 k-points) and 14 s (bands at 16 k-points) on 4 vCPUs.", "Our DFT code, r²SCAN DFPT permittivity and Born charges with their ground state (8 atoms, 75 k-points): 7.1 min on 4 vCPUs (Intel Xeon 6975P-C).", "Our DFT code, r²SCAN DFPT Γ-point phonons with their ground state (8 atoms, 75 k-points): 57 min on 4 vCPUs (Intel Xeon Platinum 8375C).", "pydefect, finite-size charge corrections, 35 runs: 2 to 4 s each on 4 vCPUs, summing to 78 s.", "Its runs, timed or not, include those on the perfect crystal, and any on an element, but not those behind its hull of competing phases."]}}